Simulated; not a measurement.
{"formula": "SrMgSn", "space_group": "Pnma", "property": "plasma frequency and Fermi velocity", "method": {"name": "r²SCAN", "program": "The DFT code and BoltzTraP2 26.3.1", "known_error": "In our tests on 28 metals, its plasma frequencies missed the measured ones by 13% in the median and were mostly too high, most of all in the magnets Fe and FeSn, at 1.7 and 2.6 times the measured."}, "caution": "Some of these results are doubtful; see the notes after them.", "values": {"plasma_frequency_eV": null, "rms_fermi_velocity_1e5_m_per_s": null, "resistivity_times_mean_free_path_1e-16_ohm_m2": null}, "structure": {"cell": {"a": 8.207, "b": 4.887, "c": 8.863}, "sites": [["Sr", "4c", 0.011, 0.25, 0.1892], ["Mg", "4c", 0.1469, 0.25, 0.5674], ["Sn", "4c", 0.2788, 0.25, 0.8929]], "relaxed_in": "r²SCAN", "starting_structure": "a measured one from the Crystallography Open Database"}, "ground_state": {"method": "r²SCAN", "program": "dft", "energy_above_hull_meV_per_atom": 0, "magnetic_order": "none"}, "notes_on_the_results": {"notes": ["BoltzTraP2 interpolated the bands from 702 irreducible k-points. The sums over the Fermi surface are at 300 K, without spin–orbit coupling. The plasma frequency is Drude's, unscreened. All electrons are taken to have one mean free path λ, which isn't calculated. Correlations that make electrons heavier are left out. The figures below failed a check, so they are only a guide, and aren't given as values.", "The plasma frequency is 0.32 eV along b, 0.25 along a and 0.18 along c, with a root mean square of 0.26. The root-mean-square velocity is 2.60 × 10⁵ m/s.", "The resistivity times λ is 1400 × 10⁻¹⁶ Ω m² along b, 2200 along a and 3700 along c, with a harmonic mean of 2100. A product of over 999 isn't given as a value, since it is only rough, and the k-mesh's noise can make it far too low.", "With under 0.02 states per eV and atom at the Fermi level the sums are unsure, since the k-meshes may miss or misjudge such small pockets of carriers. The valence and conduction bands overlap by next to nothing, if at all, so the number of carriers depends strongly on the temperature.", "A plasma frequency under 0.2 eV may be mostly the k-mesh's noise.", "The remaining notes are on the crystal's structure and ground state.", "The ground state's bands, in r²SCAN, touch or overlap only slightly, and that functional can close a real gap."]}, "run_times": {"this_property": ["r²SCAN single point with band energies, 7 runs (12 atoms, 60 k-points): from 7 s (bands at 52 k-points) to 54 s (bands at 702 k-points) on 16 vCPUs (AMD EPYC), summing to 3.2 min.", "BoltzTraP2, band interpolation and Boltzmann transport, 4 runs (12 atoms, 5 bands): from 3 s (52 irreducible k-points) to 6 s (702 irreducible k-points) on 4 vCPUs (AMD EPYC), summing to 15 s.", "Together these used 52 vCPU-minutes."]}}